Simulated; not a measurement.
{"formula": "RbGe3As3", "space_group": "Pnma", "property": "point defect", "of": {"defect": "O on As's site", "site": ["As", "4c", 0.1156, 0.25, 0.4164]}, "method": {"name": "HSE06 supercell at one k-point, with the atoms held where r²SCAN+rVV10 left them after a search in PBEsol, and corrected for its size", "program": "VASP 6.6.1, with our DFT code for the band gap and the permittivities, and pydefect 0.10.1 for the correction"}, "notes": ["Charges from +1 to −1 were calculated, in a supercell of 84 atoms whose images lie 10.0 Å apart. There, at one mean-value k-point, away from Γ, VASP relaxed 14 defect structures with PBEsol, and then, with r²SCAN+rVV10, the best at each charge that the defect held. A relaxation stops, often at its first step in the second functional, once it is predicted to gain under 4 meV more in the first or 8 meV in the second, and that gain is counted. One that runs out of steps may have up to 50 meV left. The size correction (after Kumagai and Oba) uses a static permittivity of 9.3 to 14.5 by axis. Of three sites it is on the one that is lowest at a charge of +1, by 0.37 and 0.41 eV in PBEsol. Its other charges were started only there, and on another site its levels may differ.", "Only the nearest neighbours are listed, so longer bonds may be left out."], "caution": "The crystal's structure or ground state is in some doubt; see the notes after the results.", "structure": {"cell": {"a": 9.999, "b": 3.823, "c": 19.118}, "sites": [["Rb", "4c", 0.2265, 0.25, 0.0424], ["Ge", "4c", 0.0181, 0.25, 0.6336], ["Ge", "4c", 0.311, 0.25, 0.342], ["Ge", "4c", 0.4117, 0.25, 0.7446], ["As", "4c", 0.0409, 0.25, 0.8663], ["As", "4c", 0.1156, 0.25, 0.4164], ["As", "4c", 0.2406, 0.25, 0.2209]], "relaxed_in": "r²SCAN+rVV10", "starting_structure": "a calculated one from the Materials Project"}, "values": {"host_band_gap_eV": 1.22, "stable_charges": [1, -1], "further_charges_may_be_stable": true, "transition_levels": [{"charges": "+1/-1", "above_valence_band_eV": 0.69, "below_conduction_band_eV": 0.53}]}, "ground_state": {"method": "r²SCAN+rVV10", "program": "our DFT code", "energy_above_hull_meV_per_atom": 0, "magnetic_order": "none"}, "notes_on_the_results": {"notes": ["VASP then ran HSE06 on three of the defect's structures and on the perfect cell, with the atoms held. Those are the states that were stable in r²SCAN or might become so, and the hybrid hasn't tested any other charge. The valence-band top is the perfect cell's highest level, moved by r²SCAN's step from its k-point to the true top, and the gap of 1.2 eV is HSE06's by our DFT code.", "As the Fermi level rises through the gap, the defect's charge goes from +1 to −1. (+1/−1) lies 0.69 eV above the valence-band top and 0.53 eV below the conduction-band bottom. It takes more than one electron at once, but there the charge 0 lies 0.00 eV higher, so near that a negative U isn't shown.", "Counting from the valence-band top, the study from r²SCAN+rVV10's energies, in the same gap, has (+1/−1) at 0.57 eV.", "At a charge of +1, it has 2 Ge at 1.83 to 1.94 Å, where As had 3 Ge at 2.42 to 2.52 Å (of which 1 Ge is now 3.51 Å away), and lies 0.8 Å off the site. At a charge of −1, it has 2 Ge at 1.90 Å, where As had 3 Ge at 2.42 to 2.52 Å (of which 1 Ge is now 2.81 Å away), and lies 0.9 Å off the site.", "The remaining notes are on the crystal's structure and ground state.", "At its size, the gap in r²SCAN+rVV10 is typically 20 to 40% too narrow, by our tests, and can be under half the real one."], "on_the_method": {"known_error": "Twenty donors' levels were 0.13 eV from measured ones on average, but the eight deeper than 0.1 eV were 0.3 off and the worst 1.2."}}, "run_times": {"this_property": ["Our DFT code, r²SCAN single point (28 atoms, 12 k-points): 31 s on 4 vCPUs (Intel Xeon Platinum 8488C).", "Our DFT code, r²SCAN single point (28 atoms, 72 k-points): 12 s on 16 vCPUs (AMD EPYC).", "Our DFT code, r²SCAN single point with band energies, 2 runs (28 atoms): 16 s (32 k-points, bands at 4 k-points) and 25 s (12 k-points, bands at 46 k-points) on 16 vCPUs (AMD EPYC).", "Our DFT code, r²SCAN single point with band energies, 2 runs (28 atoms, 12 k-points): 27 s (bands at 15 k-points) and 34 s (bands at 7 k-points) on 4 vCPUs (Intel Xeon 6975P-C).", "Our DFT code, HSE06 single point with band energies (28 atoms, 18 k-points, bands at 4 k-points): 6.1 min on 32 vCPUs (AMD EPYC).", "Our DFT code, r²SCAN DFPT Γ-point phonons, permittivity and Born charges with their ground state (28 atoms, 32 k-points, 216-point k-mesh for the density and further k-points of its own for the field's response): 5.0 min on 32 vCPUs (AMD EPYC).", "pydefect, finite-size charge corrections, 14 runs: 2 to 3 s each on 4 vCPUs (AMD EPYC), summing to 40 s.", "Its runs, timed or not, include those on the perfect crystal, and the semilocal search for the defect's structures."]}}